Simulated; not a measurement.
{"title": "AsH₂C(CH₃)₃(g) → AsHC(CH₃)₃* + H*, at a threefold atom at the trench's edge and the dimer atom that it bears (bare In and bare As) on InAs(001)-β2(2×4)", "sort": "dissociative adsorption", "process": "epitaxy on InAs from the vapour, or its doping, pretreatment or contamination", "equation": "AsH₂C(CH₃)₃(g) → AsHC(CH₃)₃* + H*", "surface": "InAs(001)-β2(2×4): two As dimers on top and one in a trench. It is clean. The site is a threefold atom at the trench's edge and the dimer atom that it bears (In and As), which are bare. In the equation, * marks a group on the surface.", "molecules": ["tert-butylarsine"], "series": [{"series": "dissociative adsorption, as the crystal changes (reaction: AsH₂C(CH₃)₃(g) → AsHC(CH₃)₃* + H*; face: (001)-β2(2×4); cover of the other sites: none; site: a threefold atom at the trench's edge and the dimer atom that it bears)", "what_changes": "the crystal", "here": "InAs, at a threefold atom at the trench's edge and the dimer atom that it bears (bare In and bare As)"}, {"series": "dissociative adsorption, as the reaction changes (crystal: InAs; face: (001)-β2(2×4); cover of the other sites: none; at a threefold atom at the trench's edge and the dimer atom that it bears (bare In and bare As))", "what_changes": "the reaction", "here": "AsH₂C(CH₃)₃(g) → AsHC(CH₃)₃* + H*"}, {"series": "dissociative adsorption, as the site changes (reaction: AsH₂C(CH₃)₃(g) → AsHC(CH₃)₃* + H*; crystal: InAs; face: (001)-β2(2×4); cover of the other sites: none)", "what_changes": "the site", "here": "at a threefold atom at the trench's edge and the dimer atom that it bears (bare In and bare As)"}], "method": {"slab": "The slab has 7 atomic layers, and was built at the bulk's r²SCAN+rVV10 lattice constants. Its lowest two layers are held, as is the underside's ending of H on three dangling bonds in four. The top's reconstruction and cover were chosen, and weren't tested against others. For this record DFT relaxed all but the 56 held atoms of the slab's 124 (In₄₄As₅₆H₂₄), in a periodic cell of 17.20 by 17.20 Å at 90° (2.96 nm²) that is 27.5 Å high.", "dft": "Plane-wave PAW DFT in our DFT code, with a cutoff of 510 eV (around which the plane waves fade out), the single k-point (0.25, 0.25), Gaussian smearing of 0.02 eV and a dipole correction. Each gas is one molecule in a box, at the same cutoff. Structures were converged on r²SCAN+rVV10's own forces, to 0.03 eV/Å unless a doubt says otherwise, by our optimiser, in which a learned potential only chooses the next point. Each energy is then a single point with a search for lower electronic states, magnetic ones included. The values in HSE06-D3(BJ), rev-vdW-DF2 and RPBE are such single points on r²SCAN+rVV10's structures, and not those methods' own minima or saddles. RPBE has no dispersion term, so can put a state that dispersion binds, as it does a large adsorbed molecule, far too high.", "search": "Paths were searched with the potential PET-MAD (PET-MAD-S 1.6, learned from r²SCAN without spin), with D3(BJ) added. From 2 choices of reacting atoms it relaxed 112 poses with the bonds half made, tried to climb from 16 of them to saddles, and drove the bonds from 10 other starts, and found 19 paths, repeats included. The choices were of these sorts: AsHC(CH₃)₃ goes to the In atom and H to the As atom; AsHC(CH₃)₃ goes to the As atom and H to the In atom. 3 of the lowest paths were then tried in DFT. The record gives one that runs downhill from the gas if there is one, and otherwise the lowest, preferring those without side reactions. Each saddle has a negative curvature in DFT, and was followed down on both sides. A lower path, or another reaction altogether, may exist. Any barrier between the gas and the path's start wasn't searched for in DFT.", "zero_point_terms": "They are harmonic, from the vibrations of 10 atoms at and around the reacting bonds, with all the others held. Each is for r²SCAN+rVV10's own states, and needn't suit a method whose value is between others. None is given for a value whose free molecule isn't wholly among those atoms.", "warnings": "The optimiser's points go through the program's interface for dynamics, which can warn of a trajectory's energy whenever the search jumps to an unrelated structure. A real change of electronic state at a given structure shows against its single point, and is then listed as a doubt."}, "known_errors": ["This sort of step missed our check against measurements. Against 3 measured activation energies of hydrides' and HCl's sticking on Si(001) and Ge(001), with zero-point terms added and the lowest of our mechanisms for each, r²SCAN+rVV10 was off by 0.33 eV on average (98% of their mean size), and too low in each. On the same structures the error was 0.26 eV (77%) in HSE06-D3(BJ), 0.21 eV (62%) in rev-vdW-DF2, 0.19 eV (57%) in RPBE. An apparent activation energy of sticking is only a rough measure of the saddle's energy from the gas.", "In 94 random steps of this kind, a second search with two to four times the tries found a path more than 0.1 eV lower, or one with no barrier, in 6, where barriers averaged 1.0 eV. Six slower ones hadn't ended, and neither search can find a mechanism that wasn't among its routes.", "On our structures, mostly of non-metals, VASP's single points repeated 133 of r²SCAN+rVV10's barriers to 0.008 eV on average (1% of their mean size), and 159 reaction energies to 0.012 eV (1%). A finer k-mesh moved such values by under 0.01 eV on average (under 1%), and by 0.17 eV at most.", "Energies are electronic ones, extrapolated to no smearing, with no zero-point, thermal or entropy terms and no spin–orbit coupling. They hold for this slab and coverage, and the slab's size wasn't varied for this case."], "reacting_bonds": {"site_and_mechanism": "AsHC(CH₃)₃ goes to the In atom and H to the As atom", "bonds_to_form": ["As125–In14", "H139–As4"], "bonds_to_break": ["As125–H139"]}, "outcome": "One saddle was found on the path.", "values": [{"quantity": "barrier", "definition": "The energy of the saddle less that of the adsorbed complex. The path itself starts 0.09 eV above the latter, and no barrier between those two was calculated.", "eV": {"r²SCAN+rVV10": 1.08, "HSE06-D3(BJ)": 1.18, "rev-vdW-DF2": 1.01, "RPBE": 0.87}, "agreement": "The slab's 3 methods with dispersion span 0.17 eV, or 16% of r²SCAN+rVV10's value.", "zero_point_term_to_add_eV": {"r²SCAN+rVV10": -0.1}}, {"quantity": "saddle's energy from the gas", "definition": "The energy of the saddle less that of the reactants apart. It's negative where the saddle lies below the gas's level.", "eV": {"r²SCAN+rVV10": 0.06, "HSE06-D3(BJ)": -0.11, "rev-vdW-DF2": 0.2, "RPBE": 0.84}, "agreement": "The slab's 3 methods with dispersion disagree on the sign, and span 0.31 eV. RPBE, without dispersion, has the same sign as r²SCAN+rVV10."}, {"quantity": "reverse barrier", "definition": "The energy of the saddle less that of the path's end.", "eV": {"r²SCAN+rVV10": 0.98, "HSE06-D3(BJ)": 1.08, "rev-vdW-DF2": 0.92, "RPBE": 0.71}, "agreement": "The slab's 3 methods with dispersion span 0.16 eV, or 16% of r²SCAN+rVV10's value.", "zero_point_term_to_add_eV": {"r²SCAN+rVV10": -0.08}}, {"quantity": "adsorption energy", "definition": "The energy of the adsorbed complex less that of the reactants apart. It's negative where the gas binds, before it reacts. Only places near the reacting sites were searched.", "eV": {"r²SCAN+rVV10": -1.02, "HSE06-D3(BJ)": -1.28, "rev-vdW-DF2": -0.82, "RPBE": -0.02}, "agreement": "The slab's 3 methods with dispersion agree on the sign, and span 0.46 eV, or 45% of r²SCAN+rVV10's value."}, {"quantity": "reaction energy", "definition": "The energy of the path's end less that of the reactants apart. It's negative where the step releases energy. The product is the minimum in which this path ends, and may not be the lowest.", "eV": {"r²SCAN+rVV10": -0.92, "HSE06-D3(BJ)": -1.19, "rev-vdW-DF2": -0.72, "RPBE": 0.13}, "agreement": "The slab's 3 methods with dispersion agree on the sign, and span 0.47 eV, or 51% of r²SCAN+rVV10's value. RPBE, without dispersion, has the opposite sign to r²SCAN+rVV10."}], "rate_constants": {"about": "log₁₀ of rates in s⁻¹ over one saddle at one site, by harmonic transition-state theory. Each takes its method's energies, and r²SCAN+rVV10's quantum vibrations of the atoms that the zero-point terms cover, with those under 50 cm⁻¹ raised to that. The spread is that of the methods with dispersion. It isn't the whole error, since tunnelling, other paths, anharmonic motion and the other atoms' entropy are left out. None is given where a barrier is too low for the theory, or from a molecule that the method binds by under 3kT. They haven't been checked against measurements, and aren't rates of growth or etching.", "tables": [{"of": "From the adsorbed complex over the saddle. The molecule can desorb instead, so this doesn't rank gases by how readily they react.", "rates": [{"celsius": 400, "log10_per_second": {"r²SCAN+rVV10": 5.3, "HSE06-D3(BJ)": 4.5, "rev-vdW-DF2": 5.8, "RPBE": null}, "spread_in_decades": 1.3}, {"celsius": 550, "log10_per_second": {"r²SCAN+rVV10": 6.7, "HSE06-D3(BJ)": 6.1, "rev-vdW-DF2": 7.1, "RPBE": null}, "spread_in_decades": 1.0}, {"celsius": 700, "log10_per_second": {"r²SCAN+rVV10": 7.6, "HSE06-D3(BJ)": 7.1, "rev-vdW-DF2": 8.0, "RPBE": null}, "spread_in_decades": 0.9}]}, {"of": "Backwards from the path's end over the saddle.", "rates": [{"celsius": 400, "log10_per_second": {"r²SCAN+rVV10": 6.0, "HSE06-D3(BJ)": 5.3, "rev-vdW-DF2": 6.5, "RPBE": 8.1}, "spread_in_decades": 1.2}, {"celsius": 550, "log10_per_second": {"r²SCAN+rVV10": 7.3, "HSE06-D3(BJ)": 6.7, "rev-vdW-DF2": 7.7, "RPBE": 9.0}, "spread_in_decades": 1.0}, {"celsius": 700, "log10_per_second": {"r²SCAN+rVV10": 8.2, "HSE06-D3(BJ)": 7.7, "rev-vdW-DF2": 8.5, "RPBE": 9.6}, "spread_in_decades": 0.8}]}]}, "states": {"about": "All of these are r²SCAN+rVV10's, unless a key names another method. An atom's number is its place in the cell, and a bonded neighbour is any atom within about 1.3 times the sum of the covalent radii, which at a saddle can be a mere contact. Energies count from the surface before the step, with any arriving gas far away. An imaginary wavenumber is from DFT's curvature along a direction that the optimiser's model gave, so its size is a lower limit. Stiff vibrations are the harmonic ones above 1300 cm⁻¹, of the atoms around the reacting bonds alone. Bader's charges are left out where their basins were doubtful, and on a slab with covalent bonds between like atoms, where their signs can mislead. Löwdin's are on another scale, and are too positive by the electrons that their orbitals miss, as their mean shows. A slab's gap and edges are those of the whole thin slab at its k-points, surface states and underside included, so they aren't the material's own. Those points omit Γ, so they can overstate even the slab's gap, and serve only to compare states. Where a molecule has no bound empty level, its LUMO is a state of its box. The dipole is the whole cell's, and is positive where its positive end is on top.", "in_order": [{"state": "the surface before the step", "is": "a minimum", "bonded_neighbours_Å": {"As4": "As6 2.48, In14 2.59, In13 2.71", "In14": "As4 2.59, As31 2.61, As27 2.65"}, "loewdin_charges_e": {"As4": -0.12, "In14": 0.36, "mean of all atoms": 0.03}, "gap_eV": {"r²SCAN+rVV10": 1.1, "HSE06-D3(BJ)": 1.47}, "band_edges_from_the_vacuum_eV": {"r²SCAN+rVV10": {"highest_filled": -5.26, "lowest_empty": -4.15}, "HSE06-D3(BJ)": {"highest_filled": -5.45, "lowest_empty": -3.98}}, "dipole_e_Å": -0.65}, {"state": "the arriving gas", "is": "a molecule of AsC₄H₁₁", "lengths_Å": {"As125–H139": 1.52}, "stiff_vibrations_per_cm": [2159, 2173], "bonded_neighbours_Å": {"As125": "H140 1.52, H139 1.52, C126 2.01", "H139": "As125 1.52"}, "loewdin_charges_e": {"As125": 0.2, "H139": 0.0, "mean of all atoms": 0.03}, "homo_lumo_gap_eV": {"r²SCAN+rVV10": 5.76, "HSE06-D3(BJ)": 5.99}}, {"state": "the adsorbed complex", "is": "a minimum off the path, the lowest that was found with the gas whole, which may lie at another site", "energy_eV": -1.02, "lengths_Å": {"As125–H139": 1.51, "As125–In14": 2.83, "H134–In17": 3.08}, "stiff_vibrations_per_cm": [2191, 2224], "bonded_neighbours_Å": {"In14": "As4 2.62, As31 2.63, As27 2.68, As125 2.83", "In17": "As6 2.59, As31 2.61, As35 2.65", "As125": "H140 1.51, H139 1.51, C126 1.99, In14 2.83", "H134": "C131 1.09", "H139": "As125 1.51"}, "loewdin_charges_e": {"In14": 0.24, "In17": 0.34, "As125": 0.4, "H134": 0.17, "H139": 0.02, "mean of all atoms": 0.03}, "gap_eV": {"r²SCAN+rVV10": 1.12, "HSE06-D3(BJ)": 1.49}, "dipole_e_Å": -0.21}, {"state": "the path's start", "is": "a minimum", "energy_eV": -0.93, "lengths_Å": {"As125–In14": 2.86, "H139–As4": 3.74, "As125–H139": 1.51}}, {"state": "the saddle", "is": "a saddle", "energy_eV": 0.06, "lengths_Å": {"As125–In14": 2.65, "H139–As4": 1.86, "As125–H139": 1.8}, "angles_deg": {"H139–As125–In14": 77, "As125–H139–As4": 128}, "imaginary_wavenumber_per_cm": 703, "stiff_vibrations_per_cm": [2192], "bonded_neighbours_Å": {"As4": "H139 1.86, As6 2.47, In14 2.69, In13 2.72", "In14": "As31 2.60, As125 2.65, As27 2.66, As4 2.69", "As125": "H140 1.51, H139 1.80, C126 2.03, In14 2.65", "H139": "As125 1.80, As4 1.86"}, "loewdin_charges_e": {"As4": -0.12, "In14": 0.24, "As125": 0.18, "H139": 0.06, "mean of all atoms": 0.03}, "gap_eV": {"r²SCAN+rVV10": 1.13, "HSE06-D3(BJ)": 1.5}, "dipole_e_Å": -0.31}, {"state": "the path's end", "is": "a minimum", "energy_eV": -0.92, "lengths_Å": {"As125–In14": 2.62, "H139–As4": 1.51, "As125–H139": 3.87}, "stiff_vibrations_per_cm": [2122, 2189], "bonded_neighbours_Å": {"As4": "H139 1.51, As6 2.47, In13 2.69, In14 2.73", "In14": "As125 2.62, As31 2.66, As27 2.71, As4 2.73", "As125": "H140 1.53, C126 2.02, In14 2.62", "H139": "As4 1.51"}, "loewdin_charges_e": {"As4": 0.04, "In14": 0.26, "As125": 0.07, "H139": 0.05, "mean of all atoms": 0.03}, "gap_eV": {"r²SCAN+rVV10": 1.12, "HSE06-D3(BJ)": 1.49}, "dipole_e_Å": -0.47}]}, "structures": {"about": "Positions in Å of the reacting groups and the atoms that hold them, with the vacuum along +z. The slab is periodic in its plane, so two bonded atoms may be printed a cell apart. The minima and saddles are r²SCAN+rVV10's.", "the path's start": "As4 8.63 7.34 16.24; As6 8.65 9.82 16.26; In13 6.56 6.70 14.66; In14 10.42 6.65 14.45; As27 10.90 4.31 13.24; As31 10.92 8.61 12.79; As125 12.65 7.14 16.18; C126 14.37 6.19 16.53; C127 15.24 6.35 15.29; H128 16.14 5.74 15.40; H129 14.73 6.01 14.38; H130 15.54 7.39 15.14; C131 15.05 6.79 17.75; H132 15.99 6.27 17.92; H133 15.27 7.85 17.60; H134 14.44 6.69 18.64; C135 14.00 4.72 16.77; H136 14.92 4.15 16.95; H137 13.36 4.61 17.64; H138 13.51 4.28 15.90; H139 12.12 7.26 17.58; H140 13.14 8.56 16.05", "the saddle": "As4 8.61 7.41 16.08; As6 8.66 9.88 16.26; In13 6.44 6.65 14.63; In14 10.56 6.63 14.40; As27 10.87 4.29 13.18; As31 10.95 8.63 12.78; As125 11.74 6.66 16.77; C126 13.54 5.84 17.25; C127 14.55 6.40 16.26; H128 15.54 5.95 16.47; H129 14.29 6.14 15.23; H130 14.65 7.48 16.34; C131 13.89 6.21 18.69; H132 14.86 5.77 18.95; H133 13.97 7.29 18.81; H134 13.15 5.84 19.39; C135 13.38 4.33 17.09; H136 14.33 3.84 17.30; H137 12.63 3.93 17.77; H138 13.11 4.07 16.06; H139 10.01 6.89 17.20; H140 12.09 8.13 16.86", "the path's end": "As4 8.60 7.47 15.77; As6 8.62 9.91 16.22; In13 6.34 6.67 14.55; In14 10.96 6.60 14.71; As27 10.90 4.32 13.26; As31 10.95 8.53 12.87; As125 12.43 6.96 16.85; C126 14.16 6.00 16.45; C127 14.72 6.36 15.08; H128 15.68 5.84 14.92; H129 14.05 6.05 14.28; H130 14.89 7.43 14.99; C131 15.15 6.44 17.54; H132 16.10 5.92 17.40; H133 15.34 7.51 17.49; H134 14.78 6.20 18.54; C135 13.88 4.51 16.57; H136 14.81 3.94 16.47; H137 13.44 4.26 17.54; H138 13.20 4.17 15.79; H139 8.58 7.05 17.22; H140 12.88 8.31 16.31"}, "run_times": ["relaxations with the learned potential PET-MAD and D3(BJ) (124 atoms): 26 s on 8 vCPUs (AMD EPYC).", "search for the step's paths with the learned potential PET-MAD and D3(BJ) (140 atoms): 4,276 s on 16 vCPUs (AMD EPYC).", "r²SCAN+rVV10 relaxation in our DFT code, with the learned potential PET-MAD choosing the steps, 4 runs (124 to 140 atoms): 107 to 510 s each on 16 vCPUs (AMD EPYC, Intel Xeon).", "r²SCAN+rVV10 single point in our DFT code, with a search for lower electronic states, 5 runs (124 to 140 atoms): 218 to 559 s each on 16 vCPUs (AMD EPYC, Intel Xeon 6975P-C).", "r²SCAN+rVV10 relaxation of a molecule in our DFT code, with the learned potential PET-MAD choosing the steps (16 atoms): 36 s on 8 vCPUs (AMD EPYC).", "r²SCAN+rVV10 single point of a molecule in our DFT code, with a search for lower electronic states (16 atoms): 24 s on 8 vCPUs (AMD EPYC).", "r²SCAN+rVV10 search for saddles and their ends in our DFT code, with the learned potential PET-MAD choosing the steps (140 atoms): 3,162 s on 16 vCPUs (Intel Xeon).", "a run of our DFT code that needed more memory, 2 runs (140 atoms): 371 to 978 s each on 16 vCPUs (Intel Xeon).", "r²SCAN+rVV10 single point in our DFT code, with a search for lower electronic states, 2 runs (140 atoms): 242 to 248 s each on 32 vCPUs (AMD EPYC, Intel Xeon).", "rev-vdW-DF2 single point of a molecule in our DFT code, with a search for lower electronic states (16 atoms): 18 s on 8 vCPUs (AMD EPYC).", "RPBE single point of a molecule in our DFT code, with a search for lower electronic states (16 atoms): 15 s on 8 vCPUs (AMD EPYC).", "HSE06-D3(BJ) single point of a molecule in our DFT code, with a search for lower electronic states (16 atoms): 27 s on 8 vCPUs (AMD EPYC).", "rev-vdW-DF2 single point in our DFT code, with a search for lower electronic states (124 atoms): 139 s on 16 vCPUs (AMD EPYC).", "RPBE single point in our DFT code, with a search for lower electronic states (124 atoms): 146 s on 16 vCPUs (AMD EPYC).", "HSE06-D3(BJ) single point in our DFT code, with a search for lower electronic states (124 atoms): 46 s on one H200.", "rev-vdW-DF2 single points on 3 structures in our DFT code, with a search for lower electronic states (140 atoms): 827 s on 16 vCPUs (AMD EPYC).", "RPBE single points on 3 structures in our DFT code, with a search for lower electronic states (140 atoms): 506 s on 16 vCPUs (AMD EPYC).", "HSE06-D3(BJ) single points on 3 structures in our DFT code, with a search for lower electronic states (140 atoms): 141 s on one H100.", "r²SCAN+rVV10 force constants by finite differences in our DFT code, 4 runs (124 to 140 atoms): 1,673 to 5,599 s each on 16 vCPUs (AMD EPYC, Intel Xeon, Intel Xeon 6975P-C).", "r²SCAN+rVV10 force constants by finite differences in our DFT code (16 atoms): 74 s on 8 vCPUs (AMD EPYC)."]}